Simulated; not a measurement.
{"formula": "LaV2O6(IO3)", "space_group": "Pbcm", "property": "point defect", "of": {"defect": "N on O's site", "site": ["O", "4d", 0.4619, 0.7768, 0.25]}, "method": {"name": "HSE06 supercell at one k-point, with the atoms held where r²SCAN left them after a search in PBEsol, and corrected for its size", "program": "VASP 6.6.1, with our DFT code for the band gap and the permittivities, and pydefect 0.10.1 for the correction"}, "notes": ["VASP then ran HSE06 on six of the defect's structures and on the perfect cell, with the atoms held. Those are the states that were stable in r²SCAN or might become so, and the hybrid hasn't tested any other charge. The valence-band top is the perfect cell's highest level, moved by r²SCAN's step from its k-point to the true top, and the gap of 4.0 eV is HSE06's by our DFT code. These values leave out spin–orbit coupling, which hardly changes the ground state's gap.", "The remaining notes are on the crystal's structure and ground state.", "In our tests on thirteen oxides of pentavalent V, the gap in r²SCAN was from 13% narrower than the measured one to 30% wider, and more often wider."], "caution": "Some of these results are doubtful; see the notes after them.", "structure": {"cell": {"a": 7.105, "b": 14.63, "c": 7.285}, "sites": [["La", "4d", 0.1521, 0.0485, 0.25], ["V", "4c", 0.4726, 0.25, 0], ["V", "4d", 0.1789, 0.7711, 0.25], ["I", "4d", 0.2961, 0.4421, 0.25], ["O", "4c", 0.7442, 0.25, 0], ["O", "4d", 0.0095, 0.6951, 0.25], ["O", "4d", 0.0833, 0.8735, 0.25], ["O", "4d", 0.4619, 0.7768, 0.25], ["O", "4d", 0.4773, 0.9953, 0.25], ["O", "8e", 0.1761, 0.5082, 0.0718], ["O", "8e", 0.3404, 0.1591, 0.0416]], "relaxed_in": "r²SCAN", "starting_structure": "a measured one from the Crystallography Open Database"}, "values": {"host_band_gap_eV": 3.95, "stable_charges": [3, 2, 1, -1], "further_charges_may_be_stable": true, "transition_levels": [{"charges": "+3/+2", "above_valence_band_eV": 1.09, "below_conduction_band_eV": 2.86}, {"charges": "+2/+1", "above_valence_band_eV": 1.29, "below_conduction_band_eV": 2.66}, {"charges": "+1/-1", "above_valence_band_eV": 1.87, "below_conduction_band_eV": 2.08}]}, "ground_state": {"method": "r²SCAN", "program": "our DFT code", "energy_above_hull_meV_per_atom": 0, "magnetic_order": "none"}, "notes_on_the_results": {"notes": ["Charges from +3 to −1 were calculated, in a supercell of 104 atoms whose images lie 10.2 Å apart. There, at one mean-value k-point, away from Γ, VASP relaxed 18 defect structures with PBEsol, and then, with r²SCAN, the best at each charge that the defect held. A relaxation stops, often at its first step in the second functional, once it is predicted to gain under 4 meV more in the first or 8 meV in the second, and that gain is counted. One that runs out of steps may have up to 50 meV left. The size correction (after Kumagai and Oba) uses a static permittivity of 12 to 22 by axis. Of three sites it is on the one that is lowest at a charge of −1, by 0.61 and 0.75 eV in PBEsol. Its other charges were started only there, and on another site its levels may differ. Of the seven sites that O has, only three were calculated.", "As the Fermi level rises through the gap, the defect's charge goes from +3 to +2, then +1, then −1. (+3/+2) lies 1.09 eV above the valence-band top and 2.86 eV below the conduction-band bottom. (+2/+1) lies 1.29 eV above the valence-band top and 2.66 eV below the conduction-band bottom. (+1/−1) lies 1.87 eV above the valence-band top and 2.08 eV below the conduction-band bottom. It takes more than one electron at once (negative U), and there the charge 0 lies 0.16 eV higher.", "Counting from the valence-band top, the study from r²SCAN's energies, in the same gap, has (+3/+2) at 1.04 eV; (+2/+1) at 1.29 eV; (+1/−1) at 1.75 eV.", "At a charge of −1, it has 3 V at 1.84 to 2.02 Å, where O had 3 V at 1.92 to 2.01 Å. At a charge of +1, it has 1 O at 1.43 Å and 3 V at 2.04 to 2.19 Å, where O had 3 V at 1.92 to 2.01 Å, and lies 0.4 Å off the site, and one O atom has moved 1.3 Å towards the defect's site. At a charge of +2, with one unpaired electron and 60% of the atoms' spin on one N and one O, it has 1 O at 1.30 Å and 2 V at 2.08 Å, where O had 3 V at 1.92 to 2.01 Å (of which 1 V is now 2.38 Å away), and lies 0.5 Å off the site, and one O atom has moved 1.4 Å towards the defect's site. At a charge of +3, it has 1 O at 1.22 Å and 2 V at 2.06 Å, where O had 3 V at 1.92 to 2.01 Å (of which 1 V is now 2.51 Å away), and lies 0.4 Å off the site, and one O atom has moved 1.6 Å towards the defect's site.", "At a charge of +3, HSE06 leaves a force of 1.0 eV/Å, net of any in the perfect cell, on an atom, so that state might gain up to some tenths of an eV by relaxing.", "No charge more positive than +3 was calculated, though it may reach one, so a level may be missing. Only the nearest neighbours are listed, so longer bonds may be left out.", "The charge +2 is stable by only 0.10 eV, which is within this method's error, so it may not be stable at all. In such a compound of V, HSE06's gap may be too wide as well as too narrow, and the levels' depths err with it."], "on_the_method": {"known_error": "Only two deep acceptors' levels were checked, which were 0.06 and 0.13 eV deeper than measured."}}, "run_times": {"this_property": ["Our DFT code, r²SCAN single point (52 atoms, 18 k-points): 28 s on 4 vCPUs (AMD EPYC).", "Our DFT code, HSE06 single point with band energies (52 atoms, 18 k-points, bands at 1 k-point): 7.7 min on 32 vCPUs (AMD EPYC).", "Our DFT code, r²SCAN single point with band energies (52 atoms, 24 k-points, bands at 4 k-points): 16 s on 16 vCPUs (AMD EPYC).", "Our DFT code, r²SCAN DFPT Γ-point phonons, permittivity and Born charges with their ground state (52 atoms, 24 k-points, further k-points of its own for the field's response): 6.4 min on 16 vCPUs (AMD EPYC).", "pydefect, finite-size charge corrections, 30 runs: 2 to 7 s each on 4 vCPUs, summing to 93 s.", "Its runs, timed or not, include those on the perfect crystal, and the semilocal search for the defect's structures."]}}